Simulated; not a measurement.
{"formula": "Rb2SiTeSe2", "space_group": "C2/m", "property": "Bader charges", "method": {"name": "r²SCAN+rVV10, with Bader's analysis of the density", "program": "our DFT code", "known_error": "In our tests on over 100 crystals, our DFT code's and VASP's mean charges of an element differed by 0.01 e in the median, and by about 0.3 e at most, in perchlorates, where our DFT code's match a calculation with all the electrons."}, "notes": ["Sites are numbered by element in the order of the structure's list, and are given only where an element's atoms differ by 0.05 e or more.", "A Bader charge is not an oxidation state: in a salt it's usually smaller, and in an alloy it also counts how the atoms share the space.", "Our own script averages the atoms' charges, and gives any maximum of the density on a bond between two like atoms of a non-metal or metalloid to those atoms.", "The values leave out spin–orbit coupling.", "The remaining notes are on the crystal's structure and ground state.", "The gap in r²SCAN+rVV10 is typically 20 to 30% too narrow, by our tests."], "structure": {"cell": {"a": 13.928, "b": 7.215, "c": 10.182, "beta": 124.95}, "sites": [["Rb", "4i", 0.0775, 0, 0.3647], ["Rb", "4i", 0.2834, 0, 0.1611], ["Si", "4i", 0.3846, 0, 0.8224], ["Te", "4i", 0.3971, 0, 0.5912], ["Se", "4g", 0, 0.2586, 0], ["Se", "4i", 0.2079, 0, 0.7742]], "relaxed_in": "r²SCAN+rVV10", "starting_structure": "a calculated one from the Open Quantum Materials Database"}, "values": {"mean_charges_e": {"Rb": 0.81, "Si": 1.83, "Te": -0.91, "Se": -1.27}, "charges_of_unlike_sites_e": {"Se1": -1.23, "Se2": -1.31}, "mean_basin_volumes_Å3": {"Rb": 30.0, "Si": 11.0, "Te": 53.4, "Se": 42.7}}, "ground_state": {"method": "r²SCAN+rVV10", "program": "our DFT code", "energy_above_hull_meV_per_atom": 1, "magnetic_order": "none"}, "run_times": {"this_property": ["Our DFT code, r²SCAN+rVV10 single point with Bader charges (12 atoms, 100 k-points): 10 s on 16 vCPUs (AMD EPYC)."]}}